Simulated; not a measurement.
{"material": "amorphous SiO₂/largely crystalline HfO₂ with an oxide layer of 75% Mg and 25% Pr", "family": "dipole layers between amorphous silica and largely crystalline hafnia", "design": {"dopant": "Mg", "codopant": "Pr", "share": 25}, "added_cations_1e14_per_cm2": {"Mg": 5.44, "Pr": 1.81}, "method": "Learned potentials made this structure. NEP89 quenched the two films, and PET-MAD relaxed them, and then, with every mass set to 25 u, melted the middle of the stack at 5000 K, held it at 3200 K for 4.5 ps, cooled it to 1400 K in 9 ps and then to 100 K, and relaxed it. r²SCAN in our DFT code at 500 eV (PAW, Γ point, dipole correction) then relaxed it for up to 12 steps, towards 0.12 eV/Å. Atoms tagged 0 stayed where the potentials put them, and those tagged 2 moved as one body. The undoped stacks' and crystalline oxides' values were calculated beforehand in our DFT code, with the same PAW files. A threshold shift is the vacuum step of a blank, which is the same stack with a layer of HfO₂, less this stack's. The learned potential is poor for open 4f shells, so it melted La in place of Pr, and only the DFT relaxation tells the two apart. There Pr is trivalent, with its 4f electrons held in the core, so their levels are left out of the gap.", "check_against_measurements": "This method missed its check: for six elements, differences between mean shifts were 0.32 V off, where 0.25 was allowed and predicting no change gives 0.44. That supports a large change's direction, and not its size. The other quantities are unchecked. No measured shift was compared for Pr.", "limits": "There is no silicon channel, gate metal or fixed charge, and the layer was put at the interface by hand. The potentials have no explicit long-range electrostatics. PET-MAD's energies favour large dipoles more than r²SCAN's do, so it probably exaggerates differences between layers. The slab's free faces can set its gap. The melt's height is fixed by an assumed volume for each oxide, which the added thickness mostly repeats.", "note": "This is one small glass. Its step scatters from glass to glass by 0.6 to 1.2 V, depending on the layer, so only the mean of many is a prediction. A state's shares are as our DFT code divides it among the atoms, and another division would give other shares.", "caution": "Some of these results are doubtful; see the notes after them.", "zero_of_the_shifts": "The blank only adds HfO₂ to HfO₂, which should shift nothing, yet its vacuum step lies 0.26 ± 0.05 V from that of the stack with no layer, for an unknown cause. So the zero of these shifts is unsure by about that much, and those from the blank were mostly more negative than the measured ones.", "threshold_shift_of_all_cells_V": {"mean": -0.412, "standard_error": 0.072, "cells": 128, "mean_from_the_stack_with_no_layer": -0.147}, "r2SCAN": {"vacuum_step_hafnia_less_silica_eV": -0.012, "slab_gap_eV": 3.821, "highest_filled_state_shares": {"Si": 0.03, "O": 0.93, "Hf": 0.02, "Pr": 0.0, "Mg": 0.01}, "lowest_empty_state_shares": {"Si": 0.09, "O": 0.55, "Hf": 0.01, "Pr": 0.31, "Mg": 0.04}, "threshold_shift_V": -1.594, "largest_force_left_eV_per_angstrom": 0.477, "dopants": {"Mg": {"effective_coordination_number": 4.03, "oxygen_bond_angstrom": 2.02, "share_of_its_oxygens_on_Si": 0.75, "share_of_its_oxygens_on_Hf": 0.35}, "Pr": {"effective_coordination_number": 4.29, "oxygen_bond_angstrom": 2.337, "share_of_its_oxygens_on_Si": 1.0, "share_of_its_oxygens_on_Hf": 0.11}}, "Si_O_Si_bridges": 38, "oxygens_on_one_Si": 20, "O_O_bonds": 0}, "structure_from_the_learned_potentials": {"cell_angstrom": [10.5, 10.5, 29.0], "elements": "Si Si O O Si O O Si O Si Si Si O O O O Si Si O O O O Si O O O O O Si O Si O O O O O Si O Si O Si O O O O O O O O O Si O Si Si Si Si O Si O O O O O Si Si O O O O O O Si O Hf O Hf O O O O O O O O O Hf O Hf Hf O O O O O O Hf Hf O Hf Hf O O O O O O Hf Hf O Hf Hf Hf O O Hf O Hf O O Hf O Hf O O Hf Hf O Hf O O O O O O Hf O O O O Hf O Hf O O O Pr Mg O O Mg O Mg Mg Pr O Mg O O O O Mg", "tags": "01100001000110100010110101011010010101101011100000010111000111101101010122212111112121121221121211112112222111212221222222221211222111221122111111111111111111111", "positions_angstrom": [[4.136, 7.156, 6.65], [9.126, 8.336, 16.064], [5.959, 0.777, 12.134], [8.192, 3.64, 8.968], [0.783, 10.255, 6.302], [3.46, 0.611, 9.334], [5.888, 6.121, 8.868], [4.064, 6.391, 12.091], [10.328, 5.417, 8.247], [1.398, 2.364, 6.795], [1.23, 7.497, 6.221], [4.018, 5.648, 16.099], [8.053, 5.545, 14.056], [1.045, 3.868, 6.371], [2.818, 2.692, 10.624], [9.166, 0.664, 9.167], [3.33, 0.616, 7.726], [4.938, 7.411, 9.265], [5.325, 6.059, 13.023], [4.761, 0.127, 7.187], [4.355, 1.219, 14.242], [1.581, 2.749, 14.331], [5.347, 4.935, 7.846], [9.904, 9.322, 11.655], [4.253, 4.158, 8.756], [5.211, 6.818, 16.117], [7.31, 9.97, 7.403], [0.691, 6.756, 10.607], [9.032, 5.618, 12.776], [4.71, 5.647, 6.531], [8.671, 3.379, 10.497], [0.608, 2.029, 8.176], [0.932, 1.259, 5.666], [1.131, 0.682, 10.457], [3.703, 7.352, 8.209], [3.453, 5.03, 11.204], [5.804, 9.42, 7.471], [5.382, 3.186, 10.945], [0.349, 2.285, 15.214], [8.168, 1.87, 7.021], [0.035, 1.468, 9.569], [9.794, 10.191, 6.898], [3.355, 0.336, 11.948], [5.101, 9.267, 13.446], [2.673, 6.727, 12.841], [0.265, 6.257, 5.778], [1.03, 7.616, 7.85], [5.348, 8.243, 6.403], [2.071, 10.156, 7.32], [5.714, 8.797, 8.975], [7.937, 3.423, 7.395], [10.166, 2.754, 10.491], [8.584, 0.428, 7.645], [2.707, 1.049, 10.678], [4.014, 3.754, 10.327], [9.739, 7.886, 11.026], [6.418, 3.913, 7.218], [10.377, 4.962, 6.684], [2.784, 7.264, 5.793], [4.479, 7.354, 10.814], [8.764, 7.086, 12.055], [7.78, 2.188, 11.16], [10.282, 3.587, 16.138], [0.256, 6.779, 9.015], [4.626, 0.246, 13.037], [8.709, 4.626, 11.505], [2.973, 2.084, 7.097], [9.423, 7.703, 9.43], [0.846, 8.879, 5.451], [0.104, 5.575, 13.182], [8.918, 4.305, 6.44], [6.345, 2.353, 11.961], [3.521, 0.32, 23.485], [10.141, 7.318, 22.022], [6.007, 2.069, 21.722], [8.261, 5.574, 19.464], [6.005, 5.568, 21.729], [4.625, 7.254, 19.712], [4.465, 4.315, 15.252], [7.299, 3.688, 19.504], [1.548, 5.517, 18.002], [2.099, 7.303, 19.603], [0.756, 9.067, 21.729], [9.38, 1.895, 14.472], [0.754, 5.569, 21.735], [0.596, 7.284, 18.135], [4.483, 9.191, 17.902], [2.228, 2.069, 23.114], [5.761, 0.332, 18.32], [8.77, 3.817, 23.49], [8.731, 2.074, 21.526], [6.634, 5.627, 18.213], [9.88, 0.213, 19.773], [3.484, 2.076, 21.53], [6.974, 9.235, 17.851], [10.141, 3.818, 22.019], [3.197, 2.162, 19.407], [8.64, 9.266, 14.794], [0.471, 3.819, 18.225], [8.396, 1.981, 19.478], [6.006, 9.068, 21.726], [9.547, 9.046, 17.529], [9.798, 3.813, 19.892], [3.482, 9.066, 21.533], [3.519, 3.818, 23.488], [8.728, 5.567, 21.533], [2.227, 5.567, 23.118], [3.115, 9.08, 19.379], [7.355, 7.446, 19.637], [8.45, 9.123, 19.384], [2.227, 9.067, 23.117], [0.668, 0.44, 18.001], [8.77, 0.321, 23.48], [8.768, 7.318, 23.492], [7.476, 9.067, 23.114], [9.888, 7.422, 19.779], [10.144, 0.319, 22.013], [6.329, 3.817, 23.539], [3.478, 5.567, 21.532], [7.478, 2.069, 23.11], [3.518, 7.317, 23.487], [4.894, 0.319, 22.015], [6.331, 0.32, 23.54], [1.078, 3.817, 23.546], [3.14, 5.494, 19.425], [7.476, 5.567, 23.117], [4.56, 2.041, 17.864], [5.932, 3.711, 17.962], [1.081, 0.319, 23.54], [1.078, 7.32, 23.549], [6.328, 7.319, 23.542], [9.647, 2.001, 17.954], [4.59, 0.356, 19.929], [2.12, 0.382, 19.526], [4.89, 3.818, 22.014], [8.73, 9.064, 21.531], [4.618, 3.835, 19.841], [2.025, 3.828, 19.767], [0.756, 2.07, 21.726], [4.891, 7.316, 22.016], [2.633, 6.256, 15.721], [5.892, 7.511, 18.086], [4.157, 5.084, 17.66], [1.742, 2.233, 17.901], [9.507, 5.544, 17.897], [8.745, 0.306, 13.048], [3.404, 2.694, 14.864], [0.609, 0.872, 16.018], [7.882, 7.294, 16.273], [8.429, 2.462, 16.319], [1.592, 9.062, 17.895], [8.643, 5.405, 16.094], [6.288, 4.431, 14.454], [6.439, 7.722, 14.31], [7.264, 0.302, 19.782], [1.536, 5.471, 11.869], [7.078, 1.833, 17.713], [7.183, 3.996, 16.239], [10.459, 7.384, 15.845], [6.641, 2.979, 13.353], [1.313, 6.649, 14.491]]}, "structure_after_r2SCAN": {"cell_angstrom": [10.5, 10.5, 29.0], "elements": "Si Si O O Si O O Si O Si Si Si O O O O Si Si O O O O Si O O O O O Si O Si O O O O O Si O Si O Si O O O O O O O O O Si O Si Si Si Si O Si O O O O O Si Si O O O O O O Si O Hf O Hf O O O O O O O O O Hf O Hf Hf O O O O O O Hf Hf O Hf Hf O O O O O O Hf Hf O Hf Hf Hf O O Hf O Hf O O Hf O Hf O O Hf Hf O Hf O O O O O O Hf O O O O Hf O Hf O O O Pr Mg O O Mg O Mg Mg Pr O Mg O O O O Mg", "tags": "01100001000110100010110101011010010101101011100000010111000111101101010122212111112121121221121211112112222111212221222222221211222111221122111111111111111111111", "positions_angstrom": [[4.136, 7.156, 6.65], [8.912, 8.78, 15.565], [5.823, 0.777, 12.261], [8.192, 3.64, 8.968], [0.783, 10.255, 6.302], [3.46, 0.611, 9.334], [5.888, 6.121, 8.868], [3.874, 6.428, 11.968], [10.328, 5.417, 8.247], [1.398, 2.364, 6.795], [1.23, 7.497, 6.221], [3.8, 6.064, 15.664], [7.762, 5.76, 13.768], [1.045, 3.868, 6.371], [2.65, 2.75, 10.449], [9.166, 0.664, 9.167], [3.33, 0.616, 7.726], [4.938, 7.411, 9.265], [5.162, 6.151, 12.867], [4.761, 0.127, 7.187], [4.182, 1.377, 14.347], [1.591, 3.207, 13.979], [5.347, 4.935, 7.846], [10.328, 9.135, 11.772], [4.253, 4.158, 8.756], [5.072, 7.132, 15.577], [7.31, 9.97, 7.403], [0.644, 6.573, 10.602], [8.85, 5.731, 12.61], [4.71, 5.647, 6.531], [8.571, 3.351, 10.51], [0.608, 2.029, 8.176], [0.932, 1.259, 5.666], [1.079, 0.675, 10.423], [3.703, 7.352, 8.209], [3.389, 5.002, 11.162], [5.804, 9.42, 7.471], [5.238, 3.045, 10.9], [0.228, 2.716, 14.656], [8.168, 1.87, 7.021], [0.014, 1.497, 9.552], [9.794, 10.191, 6.898], [3.214, 0.586, 11.995], [4.61, 9.339, 13.443], [2.461, 6.738, 12.633], [0.265, 6.257, 5.778], [1.03, 7.616, 7.85], [5.348, 8.243, 6.403], [2.071, 10.156, 7.32], [5.714, 8.797, 8.975], [7.937, 3.423, 7.395], [10.07, 2.704, 10.543], [8.584, 0.428, 7.645], [2.643, 1.116, 10.631], [3.932, 3.735, 10.293], [9.892, 7.821, 11.028], [6.418, 3.913, 7.218], [10.377, 4.962, 6.684], [2.784, 7.264, 5.793], [4.375, 7.413, 10.757], [8.632, 7.168, 11.823], [7.656, 2.14, 11.123], [10.039, 3.92, 15.594], [0.256, 6.779, 9.015], [4.409, 0.379, 13.147], [8.569, 4.65, 11.415], [2.973, 2.084, 7.097], [9.539, 7.826, 9.42], [0.846, 8.879, 5.451], [-0.11, 5.72, 13.095], [8.918, 4.305, 6.44], [6.225, 2.319, 11.979], [3.172, 0.677, 22.907], [9.791, 7.674, 21.444], [5.658, 2.425, 21.144], [7.987, 5.935, 18.907], [5.655, 5.924, 21.151], [4.28, 7.625, 19.229], [4.189, 4.584, 15.059], [6.981, 4.042, 18.949], [1.271, 5.842, 17.451], [1.759, 7.66, 19.06], [0.406, 9.423, 21.151], [9.41, 2.395, 13.687], [0.404, 5.925, 21.157], [0.32, 7.601, 17.587], [4.121, 9.508, 17.359], [1.878, 2.425, 22.536], [5.43, 0.66, 17.693], [8.42, 4.173, 22.912], [8.381, 2.43, 20.948], [6.444, 5.994, 17.612], [9.527, 0.586, 19.212], [3.134, 2.432, 20.952], [6.608, 9.544, 17.29], [9.791, 4.174, 21.441], [2.877, 2.512, 18.81], [8.391, 9.658, 14.286], [0.169, 4.157, 17.656], [8.064, 2.316, 18.894], [5.656, 9.424, 21.148], [9.214, 9.601, 16.973], [9.469, 4.158, 19.308], [3.132, 9.422, 20.955], [3.169, 4.174, 22.91], [8.378, 5.924, 20.955], [1.877, 5.923, 22.54], [2.761, 9.455, 18.816], [7.014, 7.799, 19.105], [8.096, 9.486, 18.821], [1.877, 9.423, 22.539], [0.33, 0.781, 17.407], [8.42, 0.677, 22.902], [8.418, 7.674, 22.914], [7.126, 9.423, 22.536], [9.542, 7.774, 19.18], [9.794, 0.675, 21.435], [5.979, 4.173, 22.961], [3.129, 5.924, 20.954], [7.128, 2.425, 22.532], [3.169, 7.674, 22.909], [4.544, 0.675, 21.437], [5.981, 0.676, 22.962], [0.729, 4.173, 22.968], [2.786, 5.854, 18.908], [7.126, 5.923, 22.539], [4.165, 2.45, 17.142], [5.64, 4.09, 17.418], [0.731, 0.675, 22.962], [0.728, 7.676, 22.971], [5.978, 7.675, 22.964], [9.332, 2.339, 17.364], [4.248, 0.765, 19.302], [1.754, 0.77, 18.935], [4.54, 4.174, 21.436], [8.38, 9.42, 20.953], [4.284, 4.146, 19.261], [1.686, 4.136, 19.192], [0.406, 2.426, 21.148], [4.541, 7.672, 21.438], [2.44, 6.757, 15.357], [5.528, 7.818, 17.614], [3.969, 5.689, 17.276], [1.486, 2.596, 17.218], [9.269, 5.895, 17.351], [9.092, 0.472, 12.604], [3.206, 2.801, 15.21], [0.338, 1.224, 15.386], [7.734, 7.692, 15.764], [8.165, 2.795, 15.68], [1.26, 9.416, 17.349], [8.245, 5.764, 15.707], [5.955, 4.696, 14.105], [6.34, 7.998, 13.841], [6.901, 0.644, 19.193], [1.45, 5.104, 12.089], [6.738, 2.165, 17.158], [6.935, 4.301, 15.811], [10.293, 7.918, 15.384], [6.51, 3.124, 13.271], [1.11, 7.112, 14.12]]}, "notes_on_the_results": {"known_limit": "Where our DFT code holds a lanthanide's 4f shell in the core, it uses pslibrary's PAW files with an added f projector. That projector was set by agreement with VASP, so a repeat in VASP isn't wholly independent. "}, "run_times": ["melt and quench of 2 cells with the learned potential PET-MAD, 64 runs (161 atoms): 2,188 to 4,863 s each on 4 vCPUs (AMD EPYC, Intel Xeon).", "r²SCAN relaxation in our DFT code, 128 runs (161 atoms): 121 to 919 s each on 16 vCPUs (AMD EPYC, Intel Xeon).", "HSE06 single point in our DFT code, 4 runs (161 atoms): 596 to 662 s each on 16 vCPUs (AMD EPYC)."]}